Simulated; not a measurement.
{"formula": "Na2CaUS4", "space_group": "I-4m2", "property": "relaxed structure and formation energy", "method": {"name": "r²SCAN", "program": "dft", "known_error": "On compounds of Pa to Cm in our tests, with or without rVV10, it missed over 50 measured formation enthalpies by 0.07 to 0.08 eV per atom and 147 volumes by 2.2% on average. Its competing phases and elements may have used any of our builds. Put on one zero, their energies agreed within 0.13 meV per atom in nine of ten, but about one magnetic run in fifty ended in another state."}, "notes": ["A learned potential took the relaxation's first steps, and DFT finished it. No distortion of lower symmetry was looked for, except any that an order of spins or orbitals brings, so the crystal may be unstable against one.", "The values with spin–orbit coupling rest on a further run, with no atom moved and the spins started along c. All the others leave it out. With Pa to Cm we haven't tested the coupling's effect on the formation energy against measurement, and it can differ much between functionals and between programs.", "The hull is built from a list of measured and predicted phases of these elements, in the same method. Most of those were relaxed by a learned potential and then loosely by DFT, which in a few left the potential's cell as it was.", "In our tests the cohesive energies of Th to Cm missed by up to 1 eV per atom.", "A label such as Na1 counts that element's sites, in the structure's order.", "The formation energy is relative to bcc Na, fcc Ca, α-U and orthorhombic S₈.", "Our list of phases has no other structure of this formula, so none was compared.", "A partly filled 5f shell has several states in r²SCAN, and a calculation can end in one that is up to 0.1 eV per atom above the lowest, with another gap and another ranking of the magnetic orders.", "The moments on uranium are the spins alone, without the orbital moment, which opposes the spin and is usually as large or larger. The real moments on uranium, and their order, may be quite different, or they may vanish.", "Uranium has no stable isotope, so this crystal is radioactive.", "With spin–orbit coupling a gap in r²SCAN is usually too narrow, so it needn't be nearer the real one than the gap without.", "r²SCAN can choose the wrong magnetic order, or give one to a crystal that really has none."], "caution": "Some of these results are doubtful; see the notes after them.", "structure": {"cell": {"a": 5.624, "c": 11.626}, "sites": [["Na", "2a", 0, 0, 0], ["Na", "2c", 0, 0.5, 0.25], ["Ca", "2b", 0, 0, 0.5], ["U", "2d", 0, 0.5, 0.75], ["S", "4e", 0, 0, 0.257], ["S", "4f", 0, 0.5, 0.5233]], "relaxed_in": "r²SCAN", "before_relaxation": {"source": "a calculated one from the Alexandria database", "space_group": "I-4m2", "cell": {"a": 5.607, "c": 11.787}, "sites": [["Na", "2a", 0, 0, 0], ["Na", "2c", 0, 0.5, 0.25], ["Ca", "2b", 0, 0, 0.5], ["U", "2d", 0, 0.5, 0.75], ["S", "4e", 0, 0, 0.2581], ["S", "4f", 0, 0.5, 0.5263]]}}, "values": {"formation_energy_eV_per_atom": -1.875, "energy_above_hull_meV_per_atom": 29, "cohesive_energy_eV_per_atom": 4.56, "band_gap_eV": 0.63, "gap_is_direct": false, "least_direct_gap_eV": 0.89, "density_g_per_cm3": 4.09, "volume_Å3_per_atom": 22.98, "magnetic_order": "antiferromagnetic", "kind_of_order_is_decided_in_this_method": false, "net_moment_μB_per_formula_unit": 0.0, "formation_energy_with_spin_orbit_eV_per_atom": -1.874, "band_gap_with_spin_orbit_eV": 0.46, "dimensions_of_bonding": 3, "is_polar": false, "nearest_neighbours_Å": {"U–S": 2.64, "Na–S": 2.81, "Ca–S": 2.82}, "neighbours": {"Na1": "6 S (4 at 2.82 and 2 at 2.99 Å) [NaS₆ octahedron, angles 84 to 96°]", "Na2": "6 S (4 at 2.81 and 2 at 3.18 Å) [NaS₆ octahedron, uneven bonds]", "Ca": "6 S at 2.82 Å [CaS₆ octahedron, angles 84 to 96°]", "U": "6 S (2 at 2.64 and 4 at 2.81 Å) [US₆ octahedron]", "S1": "3 Na (2 at 2.81 and 1 at 2.99 Å), 2 U at 2.81 Å and 1 Ca at 2.82 Å", "S2": "1 U at 2.64 Å, 3 Na (2 at 2.82 and 1 at 3.18 Å) and 2 Ca at 2.82 Å"}, "shortest_distances_of_other_pairs_Å": {"Na–Ca": 3.98, "Na–U": 3.98}, "lowest_mixture_of_other_formulas": [{"formula": "Na2US3", "space_group": "C2/m", "share_of_atoms": 0.75, "formation_energy_eV_per_atom": -1.719, "structure_is_from": "the Materials Project"}, {"formula": "CaS", "space_group": "Fm-3m", "share_of_atoms": 0.25, "formation_energy_eV_per_atom": -2.461, "structure_is_from": "the Materials Project"}], "energy_above_that_mixture_meV_per_atom": 29}, "notes_on_the_results": {"notes": ["Through its 6 S, Na1 shares edges with 4 Na, 4 Ca and 4 U, and corners with 4 Na (Na–S–Na 169°) and 2 Ca. Through its 6 S, Na2 shares edges with 4 Na, 4 Ca and 4 U, and corners with 4 Na (Na–S–Na 177°) and 2 U. Through its 6 S, Ca shares edges with 8 Na and 4 U, and corners with 2 Na and 4 Ca (Ca–S–Ca 169°). Through its 6 S, U shares edges with 8 Na and 4 Ca, and corners with 2 Na and 4 U (U–S–U 177°).", "Its gap is called direct or indirect in the zone of the magnetic cell, which is 4 times as large as the crystal's primitive cell and folds its bands. r²SCAN puts the filled 5f levels of uranium too high and the empty ones too low, so the real gap may be much wider than r²SCAN's.", "Its band edges weren't searched for again with spin–orbit coupling, so its gap with that may be too wide.", "Its orders lie further apart than couplings of spins could put them, mostly by their fillings of the 5f orbitals, so the order is in doubt."]}, "run_times": {"relaxation_and_ground_state": ["The learned potential PET-OMat, first guess at the structure, which DFT may not use (8 atoms): 9 s on 4 vCPUs (Intel Xeon).", "r²SCAN single point, 9 runs: from 12 s (8 atoms, 5×5×5 k-mesh, light settings) to 52 s (8 atoms, 256 k-points, spin-polarised) on 4 vCPUs (Intel Xeon), summing to 5.7 min.", "r²SCAN single point, 4 runs (spin-polarised): from 44 s (16 atoms, 64 k-points, light settings) to 5.3 min (16 atoms, 256 k-points) on 16 vCPUs, summing to 12 min.", "r²SCAN relaxation, 3 runs (spin-polarised): from 42 s (8 atoms, 200 k-points, 7 steps) to 3.2 min (32 atoms, 30 k-points, 5 steps) on 16 vCPUs, summing to 5.0 min.", "r²SCAN single point with band energies, 4 runs (32 atoms, spin-polarised): from 85 s (25 k-points, bands at 14 k-points) to 17 min (128 k-points, bands at 30 k-points) on 16 vCPUs, summing to 40 min.", "r²SCAN+SOC single point with band energies (32 atoms, 25 k-points, bands at 14 k-points): 2.2 min on 16 vCPUs (Intel Xeon).", "Together these used 16 vCPU-hours."]}}